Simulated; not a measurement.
{"formula": "Hf3TiRh2", "space_group": "P4mm", "property": "optical response and colour of a metal", "method": {"name": "r²SCAN", "program": "dft", "known_error": "In our tests on 21 metals, its reflectance near 633 nm missed the measured one by 4 percentage points in the median, but by 19 to 28 in copper, TiN and AuAl₂, and in an earlier test by 38 in VN."}, "notes": ["The spectrum is that of independent particles, without local fields or spin–orbit coupling. The free electrons' damping isn't calculated, but taken as 0.1 eV. The transitions between bands are smeared by 0.1 eV, and their lifetimes, which would smooth peaks and dips, are left out.", "A reflectance is a flat surface's at normal incidence, and the colour is that of its mirror reflection in daylight. They and ε are means over polarisations. The film is free-standing and has that mean ε, and the sunlight is AM1.5G. The sphere is far smaller than the wavelength, and a value for a range is a mean over photon energy.", "The lowest plasmon is taken as the first energy at which ε₁ rises through zero with an ε₂ under 2, or under 5 if that zero is sharp. The strongest peak of energy loss can lie far higher. Over 8 eV ε₁ often grazes zero, so the plasmon can be many eV wide, and another zero could have counted. Its energy hasn't been tested against measurement."], "structure": {"cell": {"a": 3.195, "c": 10.43}, "sites": [["Hf", "1a", 0, 0, 0], ["Hf", "1a", 0, 0, 0.3207], ["Hf", "1b", 0.5, 0.5, 0.5159], ["Ti", "1b", 0.5, 0.5, 0.8227], ["Rh", "1a", 0, 0, 0.6784], ["Rh", "1b", 0.5, 0.5, 0.1582]], "relaxed_in": "r²SCAN", "starting_structure": "a calculated one from the Open Quantum Materials Database"}, "values": {"unscreened_plasma_energy_of_free_electrons_eV": 4.01, "least_unscreened_plasma_energy_over_polarisations_eV": 3.42, "polarisation_of_plasmon_and_onset": "across c", "lowest_plasmon_eV": 15.23, "interband_onset_eV": null, "reflectance_percent": {"450 nm": 50, "550 nm": 60, "633 nm": 56, "650 nm": 56}, "permittivity_at_633_nm": {"ε1": 4.4, "ε2": 27}, "interband_ε2": {"0.5 eV": 90, "0.75 eV": 43, "1 eV": 29, "1.25 eV": 23, "1.5 eV": 26, "2 eV": 27, "3 eV": 15, "5 eV": 9.5}, "colour_CIELAB": {"L*": 81, "a*": -3, "b*": 8, "C*": 9}, "sunlight_absorbed_by_an_opaque_piece_percent": 42, "daylight_through_a_10_nm_film_percent": 18, "width_of_hyperbolic_range_eV": 0.0, "absorption_of_a_small_sphere_in_water_um2_per_um3": {"400 to 700 nm": 13, "700 to 1350 nm": 5.1}, "mean_interband_ε2_from_800_to_2500_nm": 36}, "ground_state": {"method": "r²SCAN", "program": "dft", "energy_above_hull_meV_per_atom": 19, "magnetic_order": "none"}, "notes_on_the_results": {"notes": ["The free electrons' plasma energy is 4.01 eV (4.3 across c and 3.4 along c). The plasmon is given for light polarised across c, where the crystal conducts best. That polarisation's ε₁ first rises through zero at 1.25 eV, but with an ε₂ of 23 that is too damped to count as a plasmon. The lowest zero that is sharp, or has little loss, is the plasmon at 15.23 eV.", "For light polarised across c, the ε₂ of the transitions between bands is already over 1 at 0.3 eV, the lowest energy that is looked at, so no onset is given. A clear window, in which it stays under 1 just above the plasmon, is looked for only where the plasmon lies under 5 eV.", "The absorption of a small sphere of it in water has no strong, clear peak between 0.5 and 5 eV, but rises to 56 μm² per μm³ by 5 eV. The sphere's plasmon needs ε₁ near −3.5 and a small ε₂.", "From 2.61 eV to 3.22 eV, ε₁ is negative for one polarisation and positive for another, and that is the widest of several such stretches. But to count as hyperbolic it has to be larger in size than ε₂ in both, and no such range is 0.05 eV wide. Within that stretch it comes nearest at 2.77 eV, where ε is 0.71 + 16i across c and −0.74 + 16i along c."]}, "run_times": {"this_property": ["r²SCAN single point with independent-particle optics (6 atoms, 588 k-points, 147-point k-mesh for the optics, 127 bands, k·p interpolation between the k-points): 76 s on 4 vCPUs (AMD EPYC)."]}}